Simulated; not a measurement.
{"material": "amorphous Zr₀.₉Sc₀.₁O₁.₉₅ on InAs", "family": "amorphous insulators on silicon, germanium and other cubic channels", "design": {"channel": "InAs", "host": "Zr", "guest": "Sc", "share": 0.1, "nitrogen": 0}, "what": "one periodic stack of amorphous Zr₀.₉Sc₀.₁O₁.₉₅ and InAs(001), with two interfaces", "formula": "In48Sc6Zr49As40O119", "method": "A stack is periodic, with two abrupt interfaces on InAs(001), and has no native oxide, interlayer, hydrogen or fixed charge. Both of the channel's faces end in In. The insulator has just enough extra anions to take the electrons of the faces' cut bonds. The insulator was melted and quenched between the faces by the learned potential PET-MAD, with every mass set to 25 u, under restraints that keep the channel whole, its back bonds free of anions, the anions apart and the film unpolarised. Then r²SCAN relaxed it for up to about eight steps at one k-point, with the channel's inner planes held, and lined up the two sides by the potentials at their atoms. The insulator's edges are medians over 6 cells of the glass alone, which PET-MAD quenched and r²SCAN relaxed. They are from PBE0 with 1/ε∞ of exact exchange, in one snapshot of PET-MAD's zero-point and 300 K vibrations. The channel's edges are HSE06's at r²SCAN's lattice, with the valence edge raised as spin–orbit coupling raises r²SCAN's. The code is our DFT code, but for the channel's lattice and spin–orbit shift and the glass's ε∞, which are VASP's.", "check_against_measurements": {"summary": "This method failed its check, against internal photoemission from one group on 12 channels and photoemission from seven groups on silicon. Between channels, a change in the insulator's conduction edge over the channel's valence edge was 0.68 eV off (root mean square), where 0.5 was allowed and predicting no change gives 0.70. A change of insulator was 0.69 eV off for electrons, against 0.64, and 0.87 for holes, against 0.92. Without silica, both were about twice as far off as predicting no change. Against internal photoemission, the conduction edges of insulators other than silica lay 0.5 eV too low on silicon, on average, and 0.5 eV too high on germanium. Barriers for holes were 0.7 eV too high on average, and Al₂O₃'s and HfO₂'s on silicon 0.9 to 2.3 eV too high. Nine of the alloy channels weren't compared, SiGe among them. The channel's gap, which the barrier for electrons subtracts, is unchecked, as are the density, the permittivity and the bonds.", "properties": {}}, "caveats": ["The potential feels no long-range field, and it sets where the ions near the interface end up, and so the interface's dipole. Melting eight pairs again in r²SCAN moved their mean barriers by up to 0.7 eV, and the standard errors leave that out.", "A stack has a gap if r²SCAN gives it over 0.3 eV at its one k-point. The others are averaged in, and the mean is unsound if they are the majority.", "By our own rule, a cell is partly crystallised if its cations' strongest Bragg peak is over half a perfect crystal's. Glassy ones have 0.15 to 0.4 of it, and some lie between.", "The hybrid's gaps of these glasses can miss those of real films by about 2 eV either way. Silica's is 9.9 eV against a measured 8.9 (Afanas'ev and Stesmans, 2000)."], "this_stack": {"electron_barrier_ev": 2.883, "hole_barrier_ev": 2.502, "r2scan_gap_at_one_k_point_ev": 1.272}, "mean_of_all_stacks": {"electron_barrier_ev": 2.881, "hole_barrier_ev": 2.504, "percent_with_a_gap": 100.0}, "partly_crystallised": false, "strongest_bragg_peak_of_the_cations": 0.237, "mean_atom_of_the_channel_faces": {"bonds_to_insulator_anions": 2.438, "bonds_to_insulator_cations": 0.062, "bonds_along_the_face": 0.0, "share_with_under_four_bonds": 0.0}, "largest_force_left_ev_angstrom": 0.117, "quench_ps": 13.8, "structure_from_learned_potential": {"lattice_angstrom": [[12.219, 0.0, 0.0], [0.0, 12.219, 0.0], [0.0, 0.0, 33.415]], "sites_fractional": [["In", 0.9986, 0.0231, 0.4525], ["In", 0.2255, 0.2423, 0.4642], ["In", 0.955, 0.4695, 0.4613], ["In", 0.2281, 0.7613, 0.4667], ["In", 0.5209, 0.0386, 0.4589], ["In", 0.7452, 0.2403, 0.4611], ["In", 0.5401, 0.5443, 0.4587], ["In", 0.7635, 0.7744, 0.4462], ["As", 0.11, 0.3739, 0.4148], ["As", 0.3724, 0.1401, 0.4156], ["As", 0.1265, 0.8843, 0.4128], ["As", 0.3707, 0.6383, 0.4204], ["As", 0.6279, 0.3819, 0.4153], ["As", 0.8667, 0.1357, 0.4082], ["As", 0.6145, 0.8894, 0.4109], ["As", 0.8777, 0.6226, 0.4106], ["In", 0.0007, 0.2539, 0.3643], ["In", 0.2558, 0.0041, 0.3672], ["In", 0.006, 0.7532, 0.3667], ["In", 0.2481, 0.5023, 0.3705], ["In", 0.5022, 0.2577, 0.3671], ["In", 0.7495, 0.0016, 0.3644], ["In", 0.4932, 0.7498, 0.3672], ["In", 0.7509, 0.4998, 0.3654], ["As", 0.125, 0.125, 0.32], ["As", 0.375, 0.375, 0.32], ["As", 0.125, 0.625, 0.32], ["As", 0.375, 0.875, 0.32], ["As", 0.625, 0.125, 0.32], ["As", 0.875, 0.375, 0.32], ["As", 0.625, 0.625, 0.32], ["As", 0.875, 0.875, 0.32], ["In", 0.0, 0.0, 0.2742], ["In", 0.25, 0.25, 0.2742], ["In", 0.0, 0.5, 0.2742], ["In", 0.25, 0.75, 0.2742], ["In", 0.5, 0.0, 0.2742], ["In", 0.75, 0.25, 0.2742], ["In", 0.5, 0.5, 0.2742], ["In", 0.75, 0.75, 0.2742], ["As", 0.125, 0.375, 0.2285], ["As", 0.375, 0.125, 0.2285], ["As", 0.125, 0.875, 0.2285], ["As", 0.375, 0.625, 0.2285], ["As", 0.625, 0.375, 0.2285], ["As", 0.875, 0.125, 0.2285], ["As", 0.625, 0.875, 0.2285], ["As", 0.875, 0.625, 0.2285], ["In", 0.0, 0.25, 0.1828], ["In", 0.25, 0.0, 0.1828], ["In", 0.0, 0.75, 0.1828], ["In", 0.25, 0.5, 0.1828], ["In", 0.5, 0.25, 0.1828], ["In", 0.75, 0.0, 0.1828], ["In", 0.5, 0.75, 0.1828], ["In", 0.75, 0.5, 0.1828], ["As", 0.125, 0.125, 0.1371], ["As", 0.375, 0.375, 0.1371], ["As", 0.125, 0.625, 0.1371], ["As", 0.375, 0.875, 0.1371], ["As", 0.625, 0.125, 0.1371], ["As", 0.875, 0.375, 0.1371], ["As", 0.625, 0.625, 0.1371], ["As", 0.875, 0.875, 0.1371], ["In", 0.9962, 0.0062, 0.0905], ["In", 0.2449, 0.2551, 0.0886], ["In", 0.0096, 0.4996, 0.0878], ["In", 0.2481, 0.7513, 0.0906], ["In", 0.4947, 0.0069, 0.0908], ["In", 0.7511, 0.2518, 0.0923], ["In", 0.4965, 0.5027, 0.0927], ["In", 0.7544, 0.7501, 0.0923], ["As", 0.1304, 0.3795, 0.0353], ["As", 0.381, 0.1399, 0.0431], ["As", 0.1317, 0.8888, 0.0454], ["As", 0.3678, 0.6178, 0.0437], ["As", 0.6447, 0.3991, 0.0509], ["As", 0.8774, 0.1392, 0.0444], ["As", 0.6375, 0.8893, 0.0495], ["As", 0.8922, 0.6439, 0.0439], ["In", 0.9836, 0.2615, 0.9906], ["In", 0.2359, 0.0324, 0.9998], ["In", 0.9835, 0.7996, 0.9995], ["In", 0.2921, 0.4687, 0.9889], ["In", 0.5266, 0.2755, 0.0069], ["In", 0.7505, 0.018, 0.999], ["In", 0.5295, 0.7317, 0.0171], ["In", 0.7695, 0.5188, 0.0006], ["O", 0.1284, 0.1503, 0.9765], ["O", 0.6022, 0.4543, 0.8085], ["Zr", 0.09, 0.3785, 0.5874], ["Sc", 0.3962, 0.1399, 0.8767], ["O", 0.4291, 0.4572, 0.8657], ["Zr", 0.6776, 0.7527, 0.6876], ["O", 0.2778, 0.5901, 0.7265], ["Zr", 0.3522, 0.6275, 0.8847], ["O", 0.5504, 0.834, 0.8806], ["O", 0.3478, 0.5672, 0.55], ["O", 0.1092, 0.5346, 0.5698], ["O", 0.8296, 0.3652, 0.4902], ["Zr", 0.6111, 0.4315, 0.6845], ["Zr", 0.7057, 0.3227, 0.8308], ["O", 0.2917, 0.3198, 0.6807], ["O", 0.7846, 0.5595, 0.933], ["O", 0.4959, 0.471, 0.5125], ["O", 0.4978, 0.0428, 0.9175], ["Sc", 0.8991, 0.3981, 0.6516], ["Sc", 0.5172, 0.4044, 0.9178], ["O", 0.0085, 0.5428, 0.9222], ["Zr", 0.5872, 0.5804, 0.8488], ["Zr", 0.1326, 0.2725, 0.6962], ["O", 0.0762, 0.1979, 0.855], ["O", 0.0547, 0.991, 0.9169], ["O", 0.3648, 0.9523, 0.5912], ["O", 0.0597, 0.275, 0.5463], ["Zr", 0.7921, 0.3875, 0.9196], ["O", 1.0, 0.3124, 0.7833], ["O", 0.0941, 0.6796, 0.4909], ["O", 0.4986, 0.3795, 0.5843], ["Zr", 0.9511, 0.4707, 0.8071], ["O", 0.9004, 0.0348, 0.8653], ["Zr", 0.7051, 0.5284, 0.764], ["O", 0.662, 0.6623, 0.4853], ["Zr", 0.1055, 0.6923, 0.8156], ["O", 0.8199, 0.1999, 0.8126], ["Zr", 0.389, 0.3689, 0.6344], ["O", 0.7084, 0.1265, 0.6387], ["O", 0.9217, 0.4314, 0.594], ["Zr", 0.8099, 0.4292, 0.548], ["O", 0.1524, 0.4138, 0.7253], ["O", 0.4419, 0.4767, 0.6889], ["Zr", 0.3775, 0.6759, 0.7719], ["O", 0.2732, 0.5407, 0.9312], ["O", 0.0585, 0.3281, 0.6448], ["O", 0.0438, 0.9232, 0.549], ["O", 0.7984, 0.0007, 0.574], ["O", 0.2614, 0.0862, 0.9004], ["O", 0.1753, 0.3288, 0.9175], ["O", 0.1784, 0.2068, 0.7551], ["O", 0.0279, 0.7729, 0.9356], ["Zr", 0.1304, 0.1698, 0.9158], ["O", 0.9902, 0.1755, 0.7044], ["Zr", 0.0581, 0.1096, 0.5441], ["O", 0.4632, 0.8272, 0.785], ["O", 0.6196, 0.1394, 0.9858], ["O", 0.4244, 0.2864, 0.7552], ["O", 0.4324, 0.5132, 0.7712], ["O", 0.5518, 0.7159, 0.5709], ["O", 0.6225, 0.9032, 0.7073], ["O", 0.2829, 0.9198, 0.9542], ["Zr", 0.6362, 0.0237, 0.5445], ["O", 0.0637, 0.5698, 0.7758], ["O", 0.2714, 0.8402, 0.5182], ["O", 0.2638, 0.3842, 0.5889], ["O", 0.3578, 0.2295, 0.5189], ["O", 0.923, 0.0668, 0.5105], ["Zr", 0.9618, 0.8492, 0.7283], ["O", 0.6583, 0.4359, 0.8792], ["Zr", 0.9104, 0.1989, 0.8659], ["O", 0.4826, 0.0032, 0.5199], ["O", 0.3582, 0.1725, 0.6141], ["O", 0.8996, 0.9586, 0.6702], ["O", 0.869, 0.7418, 0.5484], ["Zr", 0.6383, 0.2514, 0.6105], ["Zr", 0.2461, 0.6126, 0.5965], ["O", 0.7385, 0.2948, 0.5663], ["O", 0.676, 0.5875, 0.7059], ["O", 0.2353, 0.7386, 0.7875], ["Zr", 0.1, 0.572, 0.7075], ["O", 0.7969, 0.8162, 0.7325], ["O", 0.8999, 0.0006, 0.7695], ["O", 0.6432, 0.6361, 0.985], ["O", 0.7411, 0.2295, 0.887], ["Zr", 0.7251, 0.9696, 0.752], ["Zr", 0.023, 0.6582, 0.5403], ["O", 0.1945, 0.1144, 0.6819], ["O", 0.5711, 0.0187, 0.7712], ["O", 0.9623, 0.5008, 0.688], ["O", 0.8863, 0.8743, 0.4715], ["Zr", 0.809, 0.734, 0.8172], ["O", 0.1387, 0.7351, 0.5785], ["Zr", 0.4529, 0.1418, 0.7839], ["Zr", 0.895, 0.1651, 0.7574], ["Zr", 0.9042, 0.6637, 0.9046], ["Zr", 0.0405, 0.041, 0.6574], ["O", 0.2052, 0.5778, 0.6548], ["O", 0.4565, 0.0328, 0.8361], ["O", 0.9293, 0.5309, 0.5192], ["O", 0.2001, 0.6085, 0.8603], ["O", 0.8975, 0.9335, 0.9794], ["O", 0.32, 0.7862, 0.8978], ["O", 0.498, 0.2489, 0.9017], ["Sc", 0.3737, 0.6386, 0.674], ["O", 0.728, 0.6674, 0.8697], ["O", 0.9731, 0.7991, 0.7903], ["O", 0.5313, 0.3018, 0.656], ["Zr", 0.4361, 0.8934, 0.9232], ["O", 0.8467, 0.6039, 0.7804], ["Zr", 0.6984, 0.7134, 0.5404], ["O", 0.6905, 0.545, 0.5594], ["O", 0.9499, 0.6205, 0.8469], ["O", 0.1106, 0.8337, 0.8554], ["O", 0.3355, 0.7432, 0.6199], ["Zr", 0.4353, 0.3789, 0.8112], ["Zr", 0.5088, 0.5453, 0.5693], ["O", 0.3411, 0.2202, 0.8259], ["O", 0.5352, 0.726, 0.6567], ["O", 0.7985, 0.7816, 0.9345], ["O", 0.4109, 0.5411, 0.6212], ["Zr", 0.4788, 0.8334, 0.6158], ["O", 0.8627, 0.3847, 0.9756], ["O", 0.5603, 0.2464, 0.8166], ["Zr", 0.8839, 0.9114, 0.5296], ["Zr", 0.3237, 0.4236, 0.7323], ["O", 0.4197, 0.9401, 0.6681], ["Zr", 0.3076, 0.0375, 0.6435], ["O", 0.7151, 0.8832, 0.8076], ["Zr", 0.7597, 0.9744, 0.6305], ["Zr", 0.1523, 0.2912, 0.8088], ["O", 0.4173, 0.7476, 0.719], ["O", 0.4333, 0.3872, 0.9714], ["O", 0.7526, 0.8047, 0.6418], ["O", 0.7464, 0.0269, 0.9327], ["O", 0.2711, 0.4012, 0.7943], ["O", 0.4386, 0.6549, 0.8338], ["Sc", 0.4633, 0.9066, 0.7276], ["O", 0.0129, 0.108, 0.6057], ["O", 0.0874, 0.4224, 0.8424], ["O", 0.757, 0.1246, 0.7344], ["Sc", 0.9945, 0.9376, 0.8266], ["O", 0.0351, 0.7224, 0.7084], ["O", 0.8878, 0.8208, 0.8666], ["O", 0.7325, 0.3826, 0.6466], ["Zr", 0.5508, 0.9011, 0.8246], ["O", 0.1174, 0.0139, 0.7987], ["O", 0.801, 0.4084, 0.7904], ["O", 0.9532, 0.2257, 0.9255], ["O", 0.3554, 0.0302, 0.7491], ["O", 0.7028, 0.8732, 0.5227], ["Zr", 0.6514, 0.7072, 0.9299], ["O", 0.117, 0.1244, 0.4832], ["O", 0.0881, 0.951, 0.7152], ["O", 0.1683, 0.9539, 0.6304], ["Zr", 0.3469, 0.3956, 0.531], ["Zr", 0.6274, 0.157, 0.9264], ["O", 0.5293, 0.807, 0.9592], ["O", 0.605, 0.9372, 0.6003], ["Zr", 0.1551, 0.8659, 0.9117], ["O", 0.8702, 0.3786, 0.8632], ["O", 0.5529, 0.1458, 0.5733], ["O", 0.6498, 0.3318, 0.9477], ["O", 0.2387, 0.3995, 0.4912], ["Zr", 0.206, 0.8893, 0.5677], ["O", 0.5248, 0.6044, 0.9082], ["Zr", 0.8804, 0.9333, 0.9167], ["O", 0.6585, 0.1141, 0.4902], ["O", 0.658, 0.3844, 0.7343], ["Zr", 0.3849, 0.1076, 0.5568], ["Zr", 0.189, 0.0435, 0.7487], ["O", 0.2176, 0.0632, 0.5549], ["Zr", 0.1359, 0.4775, 0.8972], ["O", 0.6523, 0.6619, 0.7985]]}, "structure_after_r2scan": {"lattice_angstrom": [[12.219, 0.0, 0.0], [0.0, 12.219, 0.0], [0.0, 0.0, 33.415]], "sites_fractional": [["In", 0.0015, 0.0063, 0.4496], ["In", 0.2234, 0.2377, 0.464], ["In", 0.9485, 0.4632, 0.4591], ["In", 0.228, 0.7376, 0.4657], ["In", 0.5127, 0.0302, 0.453], ["In", 0.7444, 0.2265, 0.4582], ["In", 0.5419, 0.5304, 0.4593], ["In", 0.7565, 0.7754, 0.452], ["As", 0.1055, 0.3693, 0.4153], ["As", 0.3672, 0.139, 0.413], ["As", 0.1316, 0.8691, 0.412], ["As", 0.3742, 0.6249, 0.4196], ["As", 0.6276, 0.3723, 0.4142], ["As", 0.8699, 0.1243, 0.407], ["As", 0.6133, 0.88, 0.4095], ["As", 0.8692, 0.623, 0.4126], ["In", 0.998, 0.2507, 0.3644], ["In", 0.2527, 0.9995, 0.3673], ["In", 0.001, 0.747, 0.3674], ["In", 0.245, 0.4963, 0.3711], ["In", 0.4997, 0.2541, 0.3663], ["In", 0.7458, 0.9963, 0.3641], ["In", 0.4899, 0.7435, 0.3669], ["In", 0.7488, 0.4977, 0.3661], ["As", 0.125, 0.125, 0.32], ["As", 0.375, 0.375, 0.32], ["As", 0.125, 0.625, 0.32], ["As", 0.375, 0.875, 0.32], ["As", 0.625, 0.125, 0.32], ["As", 0.875, 0.375, 0.32], ["As", 0.625, 0.625, 0.32], ["As", 0.875, 0.875, 0.32], ["In", 0.0, 0.0, 0.2742], ["In", 0.25, 0.25, 0.2742], ["In", 0.0, 0.5, 0.2742], ["In", 0.25, 0.75, 0.2742], ["In", 0.5, 0.0, 0.2742], ["In", 0.75, 0.25, 0.2742], ["In", 0.5, 0.5, 0.2742], ["In", 0.75, 0.75, 0.2742], ["As", 0.125, 0.375, 0.2285], ["As", 0.375, 0.125, 0.2285], ["As", 0.125, 0.875, 0.2285], ["As", 0.375, 0.625, 0.2285], ["As", 0.625, 0.375, 0.2285], ["As", 0.875, 0.125, 0.2285], ["As", 0.625, 0.875, 0.2285], ["As", 0.875, 0.625, 0.2285], ["In", 0.0, 0.25, 0.1828], ["In", 0.25, 0.0, 0.1828], ["In", 0.0, 0.75, 0.1828], ["In", 0.25, 0.5, 0.1828], ["In", 0.5, 0.25, 0.1828], ["In", 0.75, 0.0, 0.1828], ["In", 0.5, 0.75, 0.1828], ["In", 0.75, 0.5, 0.1828], ["As", 0.125, 0.125, 0.1371], ["As", 0.375, 0.375, 0.1371], ["As", 0.125, 0.625, 0.1371], ["As", 0.375, 0.875, 0.1371], ["As", 0.625, 0.125, 0.1371], ["As", 0.875, 0.375, 0.1371], ["As", 0.625, 0.625, 0.1371], ["As", 0.875, 0.875, 0.1371], ["In", 0.9992, 0.0014, 0.0907], ["In", 0.2478, 0.2494, 0.0882], ["In", 0.0126, 0.4933, 0.0878], ["In", 0.251, 0.7469, 0.0909], ["In", 0.4972, 0.0024, 0.091], ["In", 0.7558, 0.2459, 0.0922], ["In", 0.4989, 0.4989, 0.0925], ["In", 0.7587, 0.7442, 0.0923], ["As", 0.1255, 0.3646, 0.0344], ["As", 0.3813, 0.1304, 0.0424], ["As", 0.1293, 0.8782, 0.0459], ["As", 0.3643, 0.6076, 0.0434], ["As", 0.644, 0.3882, 0.0511], ["As", 0.8741, 0.1245, 0.0437], ["As", 0.6337, 0.8756, 0.0498], ["As", 0.891, 0.6302, 0.0434], ["In", 0.9813, 0.2371, 0.9883], ["In", 0.2378, 0.0152, 0.0002], ["In", 0.9837, 0.7845, 0.9997], ["In", 0.2916, 0.452, 0.9909], ["In", 0.5319, 0.2617, 0.0061], ["In", 0.7455, 0.9988, 0.9993], ["In", 0.5308, 0.714, 0.0177], ["In", 0.7716, 0.4974, 0.0005], ["O", 0.1257, 0.1244, 0.9737], ["O", 0.5941, 0.4261, 0.8089], ["Zr", 0.0924, 0.3387, 0.5853], ["Sc", 0.3825, 0.1064, 0.8769], ["O", 0.421, 0.4314, 0.8655], ["Zr", 0.6812, 0.7331, 0.6861], ["O", 0.2761, 0.5604, 0.7278], ["Zr", 0.3448, 0.6007, 0.8859], ["O", 0.541, 0.8102, 0.8794], ["O", 0.3494, 0.5463, 0.5498], ["O", 0.1064, 0.5057, 0.5707], ["O", 0.8275, 0.3509, 0.4874], ["Zr", 0.6125, 0.4129, 0.6823], ["Zr", 0.6966, 0.2962, 0.8306], ["O", 0.289, 0.2994, 0.6804], ["O", 0.7808, 0.5342, 0.9338], ["O", 0.5023, 0.4538, 0.5127], ["O", 0.4868, 0.0161, 0.9174], ["Sc", 0.9026, 0.3876, 0.6495], ["Sc", 0.5041, 0.3765, 0.9174], ["O", 0.0076, 0.5138, 0.9241], ["Zr", 0.5777, 0.5535, 0.8494], ["Zr", 0.1272, 0.252, 0.696], ["O", 0.0628, 0.1534, 0.85], ["O", 0.0401, 0.9641, 0.9131], ["O", 0.3735, 0.9397, 0.5908], ["O", 0.1014, 0.2628, 0.5342], ["Zr", 0.7797, 0.3615, 0.9191], ["O", 0.9905, 0.2903, 0.7826], ["O", 0.0945, 0.6544, 0.4898], ["O", 0.4955, 0.359, 0.5827], ["Zr", 0.9399, 0.4435, 0.8089], ["O", 0.8815, 0.0055, 0.8645], ["Zr", 0.6961, 0.504, 0.7646], ["O", 0.6618, 0.6437, 0.486], ["Zr", 0.0983, 0.6615, 0.8184], ["O", 0.8092, 0.176, 0.8111], ["Zr", 0.3867, 0.3476, 0.6339], ["O", 0.6951, 0.1066, 0.635], ["O", 0.9251, 0.3899, 0.5899], ["Zr", 0.8083, 0.4076, 0.5459], ["O", 0.1482, 0.3892, 0.7264], ["O", 0.4406, 0.4539, 0.6894], ["Zr", 0.3726, 0.6482, 0.7732], ["O", 0.2686, 0.5074, 0.9311], ["O", 0.0595, 0.318, 0.6468], ["O", 0.0523, 0.9103, 0.5504], ["O", 0.7911, 0.9905, 0.5651], ["O", 0.2447, 0.0352, 0.896], ["O", 0.1761, 0.2886, 0.9104], ["O", 0.1572, 0.167, 0.7575], ["O", 0.0297, 0.7497, 0.9375], ["Zr", 0.1201, 0.1339, 0.9131], ["O", 0.9816, 0.1617, 0.7016], ["Zr", 0.0811, 0.0939, 0.5377], ["O", 0.458, 0.7991, 0.7847], ["O", 0.6124, 0.1166, 0.9858], ["O", 0.4156, 0.2569, 0.7555], ["O", 0.4268, 0.4842, 0.7727], ["O", 0.5561, 0.6938, 0.5708], ["O", 0.6178, 0.8643, 0.7135], ["O", 0.2802, 0.8956, 0.9562], ["Zr", 0.635, 0.9991, 0.5357], ["O", 0.0547, 0.5406, 0.7788], ["O", 0.2741, 0.8118, 0.5173], ["O", 0.2629, 0.3678, 0.5894], ["O", 0.3545, 0.2136, 0.5181], ["O", 0.9381, 0.053, 0.5087], ["Zr", 0.981, 0.8372, 0.7391], ["O", 0.6482, 0.4104, 0.8799], ["Zr", 0.8975, 0.168, 0.8644], ["O", 0.4779, 0.9855, 0.5131], ["O", 0.3646, 0.1577, 0.6118], ["O", 0.9076, 0.9624, 0.6393], ["O", 0.874, 0.7264, 0.5472], ["Zr", 0.6301, 0.2317, 0.6056], ["Zr", 0.2427, 0.5869, 0.5956], ["O", 0.7312, 0.2752, 0.5621], ["O", 0.6746, 0.5692, 0.7062], ["O", 0.2307, 0.7017, 0.7909], ["Zr", 0.1012, 0.5545, 0.7102], ["O", 0.8179, 0.8167, 0.7246], ["O", 0.8959, 0.9864, 0.7721], ["O", 0.6401, 0.6113, 0.9863], ["O", 0.7308, 0.2019, 0.887], ["Zr", 0.7269, 0.9449, 0.7527], ["Zr", 0.024, 0.6337, 0.54], ["O", 0.1989, 0.0967, 0.6813], ["O", 0.5682, 0.9941, 0.772], ["O", 0.9651, 0.4991, 0.684], ["O", 0.8984, 0.8632, 0.4707], ["Zr", 0.8016, 0.7039, 0.821], ["O", 0.136, 0.7104, 0.5773], ["Zr", 0.4461, 0.1112, 0.7843], ["Zr", 0.8893, 0.1459, 0.7553], ["Zr", 0.9059, 0.6381, 0.9081], ["Zr", 0.046, 0.0342, 0.6473], ["O", 0.2101, 0.5711, 0.6559], ["O", 0.4485, 0.0044, 0.8356], ["O", 0.9262, 0.5116, 0.5186], ["O", 0.1915, 0.5751, 0.8617], ["O", 0.8935, 0.9159, 0.9792], ["O", 0.3123, 0.7582, 0.8996], ["O", 0.4839, 0.2205, 0.9014], ["Sc", 0.3719, 0.61, 0.6757], ["O", 0.717, 0.6416, 0.8714], ["O", 0.9579, 0.7683, 0.7974], ["O", 0.5327, 0.2845, 0.6537], ["Zr", 0.4319, 0.8642, 0.9235], ["O", 0.8374, 0.5787, 0.782], ["Zr", 0.7032, 0.6935, 0.5408], ["O", 0.6945, 0.5272, 0.5595], ["O", 0.9404, 0.5912, 0.8499], ["O", 0.1107, 0.807, 0.8568], ["O", 0.3332, 0.734, 0.607], ["Zr", 0.4278, 0.3482, 0.8122], ["Zr", 0.5098, 0.5272, 0.5694], ["O", 0.3333, 0.19, 0.8263], ["O", 0.533, 0.7079, 0.6572], ["O", 0.7948, 0.7545, 0.9367], ["O", 0.4108, 0.5234, 0.6212], ["Zr", 0.4801, 0.8116, 0.6133], ["O", 0.8563, 0.3571, 0.9735], ["O", 0.5524, 0.2182, 0.8165], ["Zr", 0.8968, 0.8988, 0.5292], ["Zr", 0.3218, 0.3953, 0.733], ["O", 0.4239, 0.92, 0.667], ["Zr", 0.3172, 0.024, 0.6423], ["O", 0.713, 0.8509, 0.8065], ["Zr", 0.7515, 0.9601, 0.6222], ["Zr", 0.1419, 0.2648, 0.809], ["O", 0.4, 0.7249, 0.7189], ["O", 0.4286, 0.3675, 0.9721], ["O", 0.7412, 0.7951, 0.6386], ["O", 0.7348, 0.0018, 0.9328], ["O", 0.2636, 0.3698, 0.7944], ["O", 0.4301, 0.6288, 0.8349], ["Sc", 0.4565, 0.8778, 0.7271], ["O", 0.0567, 0.1382, 0.5992], ["O", 0.0757, 0.3902, 0.8438], ["O", 0.7537, 0.0969, 0.7316], ["Sc", 0.991, 0.9059, 0.8321], ["O", 0.0587, 0.7085, 0.7201], ["O", 0.8855, 0.7935, 0.87], ["O", 0.736, 0.3696, 0.6445], ["Zr", 0.5469, 0.8741, 0.8236], ["O", 0.0986, 0.927, 0.7816], ["O", 0.7914, 0.3826, 0.7901], ["O", 0.952, 0.1938, 0.9232], ["O", 0.3474, 0.0021, 0.7478], ["O", 0.7089, 0.849, 0.5144], ["Zr", 0.6481, 0.6775, 0.9311], ["O", 0.13, 0.1022, 0.477], ["O", 0.0673, 0.9422, 0.704], ["O", 0.176, 0.9455, 0.6261], ["Zr", 0.3517, 0.3792, 0.5292], ["Zr", 0.6152, 0.13, 0.9264], ["O", 0.5294, 0.7824, 0.9591], ["O", 0.6016, 0.9117, 0.59], ["Zr", 0.1554, 0.8486, 0.9127], ["O", 0.859, 0.3495, 0.8632], ["O", 0.5575, 0.1235, 0.567], ["O", 0.6384, 0.3047, 0.9477], ["O", 0.2737, 0.3957, 0.4812], ["Zr", 0.2187, 0.8601, 0.568], ["O", 0.5153, 0.5798, 0.9089], ["Zr", 0.8686, 0.9085, 0.9177], ["O", 0.6558, 0.0963, 0.4837], ["O", 0.6535, 0.3634, 0.7324], ["Zr", 0.3902, 0.0876, 0.5532], ["Zr", 0.1812, 0.013, 0.7416], ["O", 0.232, 0.0319, 0.5483], ["Zr", 0.1322, 0.4442, 0.898], ["O", 0.6419, 0.6347, 0.7995]]}, "definitions": "The barrier for holes is the channel's valence edge less the insulator's, and that for electrons is the insulator's conduction edge less the channel's. By our own rule, the glass's valence edge passes over one filled level for every 20 anions, which in oxides usually puts it 0.2 to 0.7 eV under the highest, and with nitrogen can put it further. Its conduction edge passes over up to as many empty levels that are spread over fewer than ten atoms.", "run_times": ["r²SCAN and HSE06 on the channel's crystal in our DFT code (8 atoms): 52 s on 16 vCPUs (AMD EPYC).", "melt, quench and vibrations of the glass with PET-MAD, 6 runs (103 atoms): 1,187 to 2,094 s each on 4 vCPUs (AMD EPYC, Intel Xeon).", "r²SCAN relaxation of the glass in our DFT code, 6 runs (103 atoms): 127 to 1,680 s each on 16 vCPUs (AMD EPYC, Intel Xeon).", "levels of the glass in our DFT code, once with HSE06 and twice with dielectric-dependent PBE0, 6 runs (103 atoms): 206 to 635 s each on 16 vCPUs (AMD EPYC, Intel Xeon).", "melt and quench of the insulator on the channel with PET-MAD, 10 runs (262 atoms): 1,004 to 2,308 s each on 16 vCPUs (AMD EPYC).", "r²SCAN relaxation of the stack in our DFT code, 10 runs (262 atoms): 303 to 997 s each on 16 vCPUs (AMD EPYC, Intel Xeon)."]}